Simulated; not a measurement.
{"formula": "TlPmGeCl6", "space_group": "P-31c", "property": "band gap", "method": {"name": "HSE06, without phonons or spin–orbit coupling, but for the values that name the coupling", "program": "our DFT code", "known_error": "In our tests on ten halides of Tl or Pb, HSE06 without spin–orbit coupling missed the measured gap by 0.3 eV on average, either way."}, "notes": ["HSE06's band edges were sought on its k-mesh, at points where the ground state's bands lie at or near their edges, and where its own levels pointed to a narrower gap. So a place that symmetry doesn't fix is usually taken from those bands, and is only rough.", "Real 4f levels can lie within the gap, and absorb light below it.", "In our tests on five halides of Tl or Pb, HSE06's gap with the coupling was 0.4 to 1.0 eV narrower than the measured one.", "Coordinates of k are in the reciprocal axes of the conventional cell.", "The remaining notes are on the crystal's structure and ground state.", "Pm is calculated as trivalent, with its 4f electrons held in the core, so their moment and levels are left out. Its PAW file is pslibrary's, regenerated with an added f projector that was set by agreement with VASP.", "The ground state's values with spin–orbit coupling are our DFT code's without it, plus the changes that VASP finds in r²SCAN, since our DFT code can't add it with our PAW files that hold 4f electrons in the core."], "caution": "The crystal's structure or ground state is in some doubt; see the notes after the results.", "structure": {"cell": {"a": 7.033, "c": 13.084}, "sites": [["Tl", "2b", 0, 0, 0], ["Pm", "2c", "1/3", "2/3", 0.25], ["Ge", "2d", "2/3", "1/3", 0.25], ["Cl", "12i", 0.0068, 0.3776, 0.6332]], "relaxed_in": "r²SCAN+rVV10", "starting_structure": "a calculated one from the Alexandria database"}, "values": {"band_gap_eV": 4.44, "gap_type": "indirect", "valence_top_at": "Γ", "conduction_bottom_at": "near k = (0.34, 0.26, 0)", "least_direct_gap_eV": 4.65, "least_direct_gap_at": "Γ", "band_gap_with_spin_orbit_eV": 4.24, "least_direct_gap_with_spin_orbit_eV": 4.29}, "ground_state": {"method": "r²SCAN+rVV10", "program": "our DFT code", "energy_above_hull_meV_per_atom": 90, "band_gap_eV": 3.85, "band_gap_with_spin_orbit_eV": 3.66, "magnetic_order_without_4f_moments": "none"}, "notes_on_the_results": {"notes": ["The gap with spin–orbit coupling is HSE06's, less the 0.20 eV that the coupling takes from the gap in VASP's r²SCAN on this structure. That is only an estimate, and may be too wide, since VASP's band edges weren't searched for. The least direct gap with it is estimated in the same way. The coupling can't be added in our DFT code, since our PAW files with 4f electrons in the core are only scalar-relativistic.", "The remaining notes are on the crystal's structure and ground state.", "The ground state's band edges weren't searched for again with spin–orbit coupling, so its gap with that may be too wide."]}, "run_times": {"this_property": ["Our DFT code, HSE06 single point with band energies (18 atoms, 12 k-points, bands at 3 k-points): 62 s on 16 vCPUs (AMD EPYC)."]}}